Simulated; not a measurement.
{"formula": "VRu4Si3", "space_group": "P4/mmm", "property": "magnetic ground state among collinear orders", "method": {"name": "r²SCAN", "program": "dft", "known_error": "On metals of V to Ni other than oxides and halides in our tests, it told rightly whether a magnet has a net moment or is an antiferromagnet in 82 of 96, made strong magnets' net moments 14% too large on average, and gave moments to 13 of 22 that have no magnetic order. Its competing phases and elements may have used one too. Put on one zero, their energies agreed within 0.13 meV per atom in nine of ten, but about one magnetic run in fifty ended in another state."}, "notes": ["The moments are spins alone, and a site's is that within a sphere whose radius is about 0.4 of its atom's shortest bond.", "Plain r²SCAN's moments in the antiferromagnetic metals that we tested were about right where the measured ones are large, but 1 to 2 μB too high where those are about 2 μB or less. Plain r²SCAN also gives moments, small or large, to many metals that have no magnetic order."], "caution": "Some of these results are doubtful; see the notes after them.", "structure": {"cell": {"a": 4.142, "c": 5.863}, "sites": [["V", "1a", 0, 0, 0], ["Ru", "4i", 0, 0.5, 0.2579], ["Si", "1b", 0, 0, 0.5], ["Si", "1c", 0.5, 0.5, 0], ["Si", "1d", 0.5, 0.5, 0.5]], "relaxed_in": "r²SCAN", "starting_structure": "a calculated one from the Alexandria database"}, "values": {"magnetic_order": "antiferromagnetic", "kind_of_order_is_decided_in_this_method": true, "net_moment_μB_per_formula_unit": 0.0, "site_moments_μB": {"V": [1.11, -1.11]}, "list_of_orders": [{"order": "the ground state's order (spins opposed in all of the V–V pairs at 4.14 Å, none at 5.85 Å and all at 5.87 Å)", "energy_meV_per_magnetic_atom": -9.5}, {"order": "spins opposed in none of the V–V pairs at 4.14 Å, none at 5.85 Å and all at 5.87 Å", "energy_meV_per_magnetic_atom": -5.2}, {"order": "spins opposed in all of the V–V pairs at 4.14 Å, none at 5.85 Å and none at 5.87 Å", "energy_meV_per_magnetic_atom": -2.4}, {"order": "parallel spins", "energy_meV_per_magnetic_atom": 0}]}, "ground_state": {"method": "r²SCAN", "program": "dft", "energy_above_hull_meV_per_atom": 11}, "notes_on_the_results": {"notes": ["By their coarse meshes of k-points, the list's energies can be several meV off.", "Spins are opposed in all of the V–V pairs at 4.14 Å and in 1/3 at 5.86 Å. The spins form alternating (111) layers, 2.6 Å apart.", "This is the lowest state found from seven collinear starts. The list's distances and energies, per V, are from rougher runs with fewer k-points, on the structure relaxed from parallel spins. With the two compared states relaxed and with the full k-points, this state lies 9.7 meV per V below parallel spins. The list leaves out further states, from +17.8 up."]}}